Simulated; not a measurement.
{"formula": "C5H5ClCuN3O2", "space_group": "P2_1/c", "property": "relaxed structure and formation energy", "method": {"name": "r²SCAN+rVV10", "program": "dft", "known_error": "On molecular and organic crystals with hydrogen in our tests, none with a Hubbard U, it put 14 formation energies 0.1 eV per atom below their measured enthalpies, and made volumes 5% too small, on average. Its competing phases and elements may have used any of our builds. Put on one zero, their energies agreed within 0.13 meV per atom in nine of ten, but about one magnetic run in fifty ended in another state."}, "notes": ["The hull is built from a list of measured and predicted phases of these elements, in the same method. Most of those were relaxed by a learned potential and then loosely by DFT, which in a few left the potential's cell as it was.", "In our tests the cohesive energies of 22 transition metals missed by 0.4 eV per atom on average, and a compound carries its elements' errors in proportion.", "The formation energy leaves out zero-point energy, which matters with so much hydrogen, and in our tests those of compounds rich in N–H bonds lay 0.06 to 0.19 eV per atom below their measured enthalpies.", "An organic compound can lie far above the hull and still keep, since its bonds change only over high barriers.", "The groups are judged by their atoms' distances, and leave out bonds to metals.", "A label such as C1 counts that element's sites, in the structure's order.", "The formation energy is relative to fcc Cu, graphite, O₂ molecules, N₂ molecules, H₂ molecules and Cl₂ molecules.", "Our list of phases has no other structure of this formula, so none was compared.", "r²SCAN binds monovalent Cu in halides too weakly against divalent Cu and the metal, by 0.3 to 0.5 eV for each Cu atom in our tests against measurement. So it makes the real CuCl, CuBr and CuI unstable, and halides with less Cu too stable.", "r²SCAN+rVV10 puts Cu's and Ag's filled d levels too high, so such a compound's gap is typically 0.6 to 1.1 eV too narrow, and can close."], "caution": "Some of these results are doubtful; see the notes after them.", "structure": {"cell": {"a": 3.619, "b": 15.3, "c": 13.074, "beta": 92.43}, "sites": [["Cu", "4e", 0.1516, 0.0206, 0.4139], ["C", "4e", 0.0822, 0.2369, 0.2114], ["C", "4e", 0.093, 0.698, 0.0918], ["C", "4e", 0.0734, 0.6992, 0.7316], ["C", "4e", 0.1447, 0.1531, 0.2544], ["C", "4e", 0.1648, 0.7193, 0.6312], ["O", "4e", 0.4079, 0.6749, 0.4806], ["O", "4e", 0.4196, 0.584, 0.6084], ["N", "4e", 0.0602, 0.1352, 0.3532], ["N", "4e", 0.2897, 0.0891, 0.2001], ["N", "4e", 0.3392, 0.6553, 0.5701], ["H", "4e", 0.1621, 0.2493, 0.134], ["H", "4e", 0.1623, 0.6813, 0.0144], ["H", "4e", 0.1254, 0.6348, 0.7627], ["H", "4e", 0.3366, 0.0296, 0.2317], ["H", "4e", 0.3683, 0.1002, 0.1277], ["Cl", "4e", 0.3559, 0.0711, 0.5961]], "relaxed_in": "r²SCAN+rVV10", "before_relaxation": {"source": "a measured one from the Crystallography Open Database", "space_group": "P2_1/c", "cell": {"a": 3.706, "b": 15.378, "c": 13.323, "beta": 92.01}, "sites": [["Cu", "4e", 0.1949, 0.0232, 0.4176], ["C", "4e", 0.072, 0.2362, 0.211], ["C", "4e", 0.0811, 0.6991, 0.0937], ["C", "4e", 0.088, 0.7013, 0.7331], ["C", "4e", 0.1516, 0.1541, 0.256], ["C", "4e", 0.1662, 0.721, 0.6335], ["O", "4e", 0.4029, 0.6759, 0.4844], ["O", "4e", 0.4279, 0.587, 0.6102], ["N", "4e", 0.0774, 0.1367, 0.3525], ["N", "4e", 0.3034, 0.0911, 0.2028], ["N", "4e", 0.3408, 0.6569, 0.5724], ["H", "4e", 0.1282, 0.247, 0.1447], ["H", "4e", 0.1347, 0.6876, 0.0273], ["H", "4e", 0.1437, 0.6471, 0.7604], ["H", "4e", 0.3504, 0.0415, 0.2302], ["H", "4e", 0.3541, 0.1001, 0.1411], ["Cl", "4e", 0.3232, 0.0686, 0.5975]]}}, "values": {"formation_energy_eV_per_atom": -0.191, "energy_above_hull_meV_per_atom": 350, "cohesive_energy_eV_per_atom": 4.65, "band_gap_eV": 0.66, "gap_is_direct": false, "least_direct_gap_eV": 0.74, "density_g_per_cm3": 2.19, "volume_Å3_per_atom": 10.63, "magnetic_order": "none", "covalent_groups_of_non_metals_per_formula_unit": {"C5H5N3O2": 1}, "dimensions_of_bonding": 1, "is_polar": false, "nearest_neighbours_Å": {"N–H": 1.01, "C–H": 1.08, "O–N": 1.23, "C–N": 1.33, "C–C": 1.36, "Cu–N": 1.95, "Cu–Cl": 2.28}, "neighbours": {"Cu": "1 N at 1.95 Å, 3 Cl (1 at 2.28, 1 at 2.31 and 1 at 2.58 Å) and 1 Cu at 2.62 Å [CuNCl₃, with angles of 92 to 131°]", "C1 and C3": "1 H at 1.08 Å and 2 C at 1.36 to 1.41 Å (C–C–C 118 to 120°)", "C2": "1 H at 1.08 Å, 1 N at 1.33 Å and 1 C at 1.39 Å (N–C–C 122°)", "C4": "2 N at 1.33 and 1.37 Å and 1 C at 1.41 Å", "C5": "2 C at 1.39 and 1.40 Å and 1 N at 1.43 Å", "O1 and O2": "1 N at 1.23 to 1.24 Å", "N1": "2 C at 1.33 and 1.37 Å (119° apart) and 1 Cu at 1.95 Å", "N2": "2 H at 1.01 Å (119° apart) and 1 C at 1.33 Å", "N3": "2 O at 1.23 and 1.24 Å (123° apart) and 1 C at 1.43 Å", "H1, H2 and H3": "1 C at 1.08 Å", "H4": "1 N at 1.01 Å, facing 1 O at 2.40 Å (N–H···O 114°)", "H5": "1 N at 1.01 Å, facing 1 O at 2.02 Å (N–H···O 153°)", "Cl": "3 Cu (1 at 2.28, 1 at 2.31 and 1 at 2.58 Å)"}, "shortest_distances_of_other_pairs_Å": {"Cu–C": 2.85}, "lowest_mixture_of_other_formulas": [{"formula": "NH4Cl", "space_group": "P-43m", "share_of_atoms": 0.353, "formation_energy_eV_per_atom": -0.706, "structure_is_from": "the Materials Project"}, {"formula": "C3H3O3N3", "space_group": "C2/c", "share_of_atoms": 0.235, "formation_energy_eV_per_atom": -0.711, "structure_is_from": "the Materials Project"}, {"formula": "C", "share_of_atoms": 0.206}, {"formula": "CO2", "space_group": "Pa-3", "share_of_atoms": 0.088, "formation_energy_eV_per_atom": -1.384, "structure_is_from": "the Materials Project"}, {"formula": "N2", "space_group": "P4_2/mnm", "share_of_atoms": 0.059, "formation_energy_eV_per_atom": -0.047, "structure_is_from": "the Materials Project"}, {"formula": "Cu", "share_of_atoms": 0.059}], "energy_above_that_mixture_meV_per_atom": 350}, "measured": ["Measured at 100 K: a = 3.706 Å, b = 15.378 Å, c = 13.323 Å and β = 92.01° (Hassanein et al., Inorganic chemistry, 2015; COD 4346598). The relaxed volume is 4.7% smaller. In the measured cell, the relaxed fractional coordinates put every atom but H within 0.18 Å of its measured place, and every H within 0.23 Å. A measured place of H is often rough, above all where it was found with X-rays, which hardly see H and put it too near the atom that it is bonded to.", "Measured: volume 11.16 Å³/atom (100 K, diffraction)."], "notes_on_the_results": {"notes": ["DFT reaches this structure both by itself and after a learned potential has taken the relaxation's first steps. No distortion of lower symmetry was looked for, except any that an order of spins or orbitals brings, so the crystal may be unstable against one.", "With a gap as narrow as this crystal's, r²SCAN+rVV10 can put the wrong valley lowest, as it does in Ge.", "Through its 3 Cl, Cu shares edges with 2 Cu, and corners with 2 Cu (Cu–Cl–Cu 104°). That count leaves out C, O and N.", "The strongest bonds, judged by their lengths, form chains, and the shortest contact between those is O–H at 2.02 Å. Between atoms other than H it is O–N at 2.95 Å.", "No moments survive from a start with parallel spins.", "The band gap is indirect, from a point near k = (0.06, 0, −0.39) to the zone-boundary point k = (0.5, 0, 0). The least direct gap lies at a point near k = (0.11, 0, 0.43). Here k is in the reciprocal axes of the conventional cell."]}, "run_times": {"relaxation_and_ground_state": ["The learned potential PET-MAD, first guess at the structure, which DFT may not use (68 atoms): 39 s on 4 vCPUs (AMD EPYC).", "r²SCAN+rVV10 single point, 4 runs (68 atoms): from 18 s (12 k-points, spin-polarised) to 25 s (64 k-points) on 16 vCPUs (AMD EPYC), summing to 84 s.", "r²SCAN+rVV10 relaxation, 4 runs (68 atoms): from 19 s (16 k-points, 5 steps) to 62 s (28 k-points, 14 steps) on 16 vCPUs (AMD EPYC), summing to 2.3 min.", "r²SCAN+rVV10 single point with band energies, 2 runs (68 atoms, 40 k-points): 32 s (bands at 40 k-points) and 55 s (bands at 96 k-points) on 16 vCPUs (AMD EPYC).", "Together these used 85 vCPU-minutes."]}}